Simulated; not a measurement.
{"formula": "Fr2GeS3", "space_group": "C2/m", "property": "spin–orbit splittings at the band edges", "method": {"name": "r²SCAN with spin–orbit coupling", "program": "dft", "known_error": "In our tests on 11 semiconductors with no atom heavier than tellurium, r²SCAN's split-off energies were typically 5% under the measured ones (in Carrier and Wei, arXiv:cond-mat/0403409), while its gaps are usually too narrow, and its spin splittings have had only one test against measurement (Sakano et al., arXiv:1205.3005)."}, "notes": ["The bands, and so the gap, were made self-consistent with spin–orbit coupling, with no atom moved.", "The crystal has an inversion, which with time reversal keeps every level twofold, so no band's spins are split.", "Coordinates of k are in the reciprocal axes of the conventional cell.", "The remaining notes are on the crystal's structure and ground state.", "Rough estimates, from structures that learned potentials relaxed, put some other structures of this formula higher, and DFT didn't calculate them.", "Nearly all the compounds of Fr from which the hull is built are copies of like elements' compounds, so a missing competing phase is likelier than usual.", "The gap in r²SCAN+rVV10 is typically 20 to 30% too narrow, by our tests."], "values": {"r²SCAN_gap_without_the_coupling_eV": 2.79, "r²SCAN_gap_with_the_coupling_eV": 2.78, "valence_top_at": "Γ", "conduction_bottom_at": "zone-boundary point k = (1, 0, −0.5)", "valence_spin_splitting_meV": 0, "valence_spin_splitting_coefficient_α_eV_Å": 0, "conduction_spin_splitting_meV": 0, "conduction_spin_splitting_coefficient_α_eV_Å": 0}, "structure": {"cell": {"a": 13.885, "b": 7.286, "c": 10.062, "beta": 124.57}, "sites": [["Fr", "4i", 0.0784, 0, 0.3561], ["Fr", "4i", 0.2988, 0, 0.1832], ["Ge", "4i", 0.3861, 0, 0.8208], ["S", "4g", 0, 0.2703, 0], ["S", "4i", 0.2144, 0, 0.7763], ["S", "4i", 0.3917, 0, 0.6108]], "relaxed_in": "r²SCAN+rVV10", "starting_structure": "a guess, made by putting other elements into another crystal's structure, with its cell estimated from like compounds, by learned potentials and a fit to DFT's volumes"}, "ground_state": {"method": "r²SCAN+rVV10", "program": "dft", "energy_above_hull_meV_per_atom": 0, "magnetic_order": "none"}, "notes_on_the_results": {"notes": ["Without the coupling, neither edge is a threefold level that lies clear of the other bands, so no split-off energy is given."]}, "run_times": {"this_property": ["r²SCAN single point, 2 runs (12 atoms): 24 s (30 k-points) and 44 s (100 k-points) on 4 vCPUs (Intel Xeon).", "r²SCAN single point with band energies (12 atoms, 30 k-points, bands at 66 k-points): 17 s on 16 vCPUs (Intel Xeon).", "r²SCAN single point with band energies, 2 runs (12 atoms, 30 k-points): 35 s (bands at 11 k-points) and 44 s (bands at 22 k-points) on 4 vCPUs (Intel Xeon).", "r²SCAN+SOC single point with band energies (12 atoms, 30 k-points, with a search for the band edges over many further k-points): 6.1 min on 16 vCPUs (Intel Xeon).", "Together these used 1.9 vCPU-hours."]}}